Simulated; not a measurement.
{"formula": "Na2OsCdH6", "space_group": "P-3m1", "property": "electric field gradients and quadrupole couplings", "method": {"name": "r²SCAN", "program": "dft", "known_error": "These runs use's own PAW data, which differ from the ground state's."}, "notes": ["The gradients are for atoms at rest. Vzz is the tensor's principal value of largest size. A coupling is the size of eQVzz/h, for the isotope's tabulated quadrupole moment Q (Stone, IAEA, INDC(NDS)-0833, 2021).", "Spin–orbit coupling is left out, which can move the gradients at and beside Os. In our tests it moved some heavy elements' by next to nothing, and Bi's in Bi₂Se₃ by over half.", "We haven't compared a gradient at Os with measurement, so the known error doesn't cover it.", "Our tests had no ²H.", "The remaining notes are on the crystal's structure and ground state.", "The gap in r²SCAN is typically 20 to 30% too narrow, by our tests."], "values": {"sites": {"Na": {"Vzz_1e21_V_per_m2": 1.57, "asymmetry": 0.0, "isotope": "23Na", "quadrupole_coupling_size_MHz": 3.94, "highest_NQR_line_MHz": 1.97}, "Os": {"Vzz_1e21_V_per_m2": 19.9, "asymmetry": 0.0, "Vzz_axis": "along c", "isotope": "189Os", "quadrupole_coupling_size_MHz": 414, "highest_NQR_line_MHz": 207}, "Cd": {"Vzz_1e21_V_per_m2": -29.9, "asymmetry": 0.0}, "H": {"Vzz_1e21_V_per_m2": 1.08, "asymmetry": 0.21, "isotope": "2H", "quadrupole_coupling_size_MHz": 0.075, "highest_NQR_line_MHz": 0.06}}}, "structure": {"cell": {"a": 5.357, "c": 5.255}, "sites": [["Na", "2d", "1/3", "2/3", 0.1306], ["Os", "1a", 0, 0, 0], ["Cd", "1b", 0, 0, 0.5], ["H", "6i", 0.156, 0.844, 0.8259]], "relaxed_in": "r²SCAN", "starting_structure": "a calculated one from the Alexandria database"}, "ground_state": {"method": "r²SCAN", "program": "dft", "energy_above_hull_meV_per_atom": 33, "magnetic_order": "none"}, "notes_on_the_results": {"notes": ["By Löwdin's projections in the DFT code, Os's d orbitals hold 7.57 electrons, and dxy + dx²−y² − (dxz + dyz)/2 − dz² is +0.15, with z along the axis of Vzz. These counts move charge from anions to cations, so they compare only between sites with like neighbours, and to about 0.03 electron. A positive imbalance makes Vzz more positive, but uneven p orbitals, which aren't counted, often outweigh it."]}, "run_times": {"this_property": ["r²SCAN single point with electric field gradients (10 atoms, 336 k-points): 28 s on 4 vCPUs (Intel Xeon).", "r²SCAN single point (10 atoms, 336 k-points): 11 s on 4 vCPUs (Intel Xeon).", "Together these used 2.6 vCPU-minutes."]}}